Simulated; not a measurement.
{"formula": "CaZnNiF6", "space_group": "P4_2nm", "property": "refractive index and optical absorption", "method": {"name": "r²SCAN+U by independent particles, moved to HSE06's gap, without excitons, local fields, phonons or spin–orbit coupling", "program": "dft", "known_error": "We have no test on magnets, and in our tests on 54 other crystals with direct gaps over 1.2 eV, it missed the refractive index measured below the gap by 3% on average."}, "notes": ["In a magnet one shift for all transitions is crude, and those within an ion's own shell, which colour many such crystals, are missing.", "The onsets share the error of HSE06's gap. In our tests on 44 magnetic insulators of 3d metals, HSE06 missed the measured gap, mostly an edge of absorption, by 0.7 eV on average, and was usually too wide.", "The remaining notes are on the crystal's structure and ground state.", "In our tests on five chlorides and bromides, the gap in r²SCAN with a U was up to 1.5 eV too narrow. We have tested no fluoride, whose gap may be several eV too narrow.", "r²SCAN+U can choose the wrong magnetic order, or give one to a crystal that really has none."], "caution": "The crystal's structure or ground state is in some doubt; see the notes after the results.", "structure": {"cell": {"a": 4.864, "c": 9.665}, "sites": [["Ca", "2a", 0, 0, 0], ["Zn", "2a", 0, 0, 0.3324], ["Ni", "2a", 0, 0, 0.6677], ["F", "4c", 0.1794, 0.1794, 0.5018], ["F", "4c", 0.205, 0.205, 0.8188], ["F", "4c", 0.2072, 0.2072, 0.1799]], "relaxed_in": "r²SCAN+U (U = 2.4 eV on Ni)", "starting_structure": "a calculated one from the Alexandria database"}, "values": {"refractive_index_at_long_wavelengths": 1.49, "electronic_permittivity": 2.23, "refractive_index_at_589_nm": 1.5, "refractive_index_at_589_nm_by_polarisation": {"across c": 1.49, "along c": 1.52}, "birefringence_at_long_wavelengths": 0.025, "birefringence_at_589_nm": 0.025, "abbe_number": 78, "onset_of_direct_absorption_at_1_per_μm_eV": 6.5, "onset_above_band_gap_eV": 0.05, "onset_of_direct_absorption_at_10_per_μm_eV": 7.99, "direct_absorption_at_589_nm_per_μm": 0, "efficiency_of_an_ideal_solar_cell_0.5_μm_thick_by_direct_absorption_percent": 0.0}, "ground_state": {"method": "r²SCAN+U", "program": "dft", "energy_above_hull_meV_per_atom": 45, "magnetic_order": "antiferromagnetic", "kind_of_order_is_decided_in_this_method": false}, "notes_on_the_results": {"notes": ["Every transition is moved up by 1.09 eV, which makes the least direct gap 6.48 eV, as in HSE06. The band gap in HSE06 is 6.46 eV, and without phonons nothing is absorbed between the two.", "The transition across r²SCAN+U's least direct gap is forbidden or nearly so: its Kane energy 2|p|²/m is under 0.01 eV. The first transition at that point whose mean Kane energy is 1 eV or more lies 2.36 eV higher.", "The polarisations' onsets lie close together: their spread, from where one reaches 1 per μm to where all do, is 0.03 eV.", "Up to 13 eV, the mean ε₂, smoothed, has peaks of 0.37 at 7.4 eV and 1.7 at 12.1 eV.", "The remaining notes are on the crystal's structure and ground state.", "The magnetic order is undecided, since the lowest states are too close to rank with confidence.", "The gap depends on the order: in r²SCAN+U and on the same k-points, another state, with a net moment of 2.0 μB per formula unit, has a gap that is 0.20 eV narrower."]}, "run_times": {"this_property": ["HSE06 single point with band energies (36 atoms, 12 k-points, bands at 7 k-points, spin-polarised): 3.7 min on 16 vCPUs (AMD EPYC).", "r²SCAN+U single point with independent-particle optics, 2 runs (36 atoms, 96 k-points, spin-polarised): 2.1 min (1 k-point for the optics, 105 empty bands) and 52 min (141 empty bands) on 16 vCPUs (AMD EPYC).", "Together these used 15 vCPU-hours."]}}